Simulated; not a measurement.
{"formula": "NbCoAl5", "space_group": "P4/mmm", "property": "relaxed structure and formation energy", "method": {"name": "r²SCAN", "program": "dft", "known_error": "On alloys and other crystals with few anions or none in our tests, it missed measured formation enthalpies by 0.05 eV per atom and volumes by 1.5% on average. Its competing phases and elements may have used any of our builds. Put on one zero, their energies agreed within 0.13 meV per atom in nine of ten, but about one magnetic run in fifty ended in another state."}, "notes": ["A learned potential took the relaxation's first steps, and DFT finished it. No distortion of lower symmetry was looked for, except any that an order of spins or orbitals brings, so the crystal may be unstable against one.", "The hull is built from a list of measured and predicted phases of these elements, in the same method. Most of those were relaxed by a learned potential and then loosely by DFT, which in a few left the potential's cell as it was.", "In our tests the cohesive energies of 22 transition metals missed by 0.4 eV per atom on average, and a compound carries its elements' errors in proportion.", "The states at the Fermi level are averaged over about 0.1 eV.", "A label such as Al1 counts that element's sites, in the structure's order.", "The formation energy is relative to bcc Nb, ferromagnetic fcc Co (lower in r²SCAN than its usual form) and fcc Al.", "Our list of phases has no other structure of this formula, so none was compared.", "r²SCAN puts the magnetic metals Cr, Fe and Co too low in energy beside many of their compounds, so one that has been made can seem unstable, most of all where that element is among its competing phases. In our tests, the formation energies of CoSb, Co₂P, Zr₂Co, HfCo₂, FeGe, FeSi and Cr₃Si lay about 0.1 to 0.2 eV per atom above measured ones, but those of Pt's alloys with Cr or Fe (CrPt₃, FePt, FePt₃ and Fe₃Pt) lay about as far below."], "structure": {"cell": {"a": 4.037, "c": 6.52}, "sites": [["Nb", "1a", 0, 0, 0], ["Co", "1b", 0, 0, 0.5], ["Al", "1c", 0.5, 0.5, 0], ["Al", "4i", 0, 0.5, 0.3013]], "relaxed_in": "r²SCAN", "before_relaxation": {"source": "a calculated one from the Alexandria database", "space_group": "P4/mmm", "cell": {"a": 4.064, "c": 6.562}, "sites": [["Nb", "1a", 0, 0, 0], ["Co", "1b", 0, 0, 0.5], ["Al", "1c", 0.5, 0.5, 0], ["Al", "4i", 0, 0.5, 0.3004]]}}, "values": {"formation_energy_eV_per_atom": -0.369, "energy_above_hull_meV_per_atom": 93, "cohesive_energy_eV_per_atom": 4.53, "band_gap_eV": 0.0, "states_at_fermi_level_per_eV_per_atom": 0.43, "unenhanced_sommerfeld_coefficient_mJ_per_K2_per_mol_of_atoms": 1.01, "density_g_per_cm3": 4.48, "volume_Å3_per_atom": 15.18, "magnetic_order": "none", "dimensions_of_bonding": 3, "is_polar": false, "nearest_neighbours_Å": {"Co–Al": 2.4, "Al–Al": 2.59, "Nb–Al": 2.82}, "neighbours": {"Nb": "12 Al (8 at 2.82 and 4 at 2.85 Å)", "Co": "8 Al at 2.40 Å [cube]", "Al1": "8 Al at 2.82 Å and 4 Nb at 2.85 Å [cuboctahedron]", "Al2": "2 Co at 2.40 Å, 7 Al (1 at 2.59, 2 at 2.82 and 4 at 2.85 Å) and 2 Nb at 2.82 Å"}, "shortest_distances_of_other_pairs_Å": {"Nb–Co": 3.26}, "lowest_mixture_of_other_formulas": [{"formula": "NbAl3", "space_group": "I4/mmm", "share_of_atoms": 0.571, "formation_energy_eV_per_atom": -0.481, "structure_is_from": "the Materials Project"}, {"formula": "Co2Al5", "space_group": "P6_3/mmc", "share_of_atoms": 0.333, "formation_energy_eV_per_atom": -0.408, "structure_is_from": "the Materials Project"}, {"formula": "CoAl", "space_group": "Pm-3m", "share_of_atoms": 0.095, "formation_energy_eV_per_atom": -0.537, "structure_is_from": "the Materials Project"}], "energy_above_that_mixture_meV_per_atom": 93}, "notes_on_the_results": {"notes": ["No lower state came from starting with parallel or opposed spins."]}, "run_times": {"relaxation_and_ground_state": ["The learned potential PET-OMat, first guess at the structure, which DFT may not use (7 atoms): 12 s on 4 vCPUs (AMD EPYC).", "r²SCAN single point, 10 runs: from 8 s (7 atoms, 288 k-points, light settings) to 25 s (14 atoms, 144 k-points, spin-polarised, light settings) on 4 vCPUs (Intel Xeon), summing to 2.7 min.", "r²SCAN relaxation (7 atoms, 384 k-points, 5 steps): 18 s on 4 vCPUs (Intel Xeon).", "r²SCAN single point with band energies (7 atoms, 392 k-points, bands at 193 k-points): 16 s on 4 vCPUs (Intel Xeon).", "Together these used 14 vCPU-minutes."]}}